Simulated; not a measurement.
{"formula": "Al4Pu4O11", "space_group": "Pm", "property": "magnetic ground state among collinear orders", "method": {"name": "r²SCAN", "program": "dft", "known_error": "On compounds of Ce, Yb and the actinides in our tests, it told rightly whether a magnet has a net moment or is an antiferromagnet in 29 of 41, and gave moments to 30 of 43 that have no magnetic order."}, "notes": ["The moments are spins alone, and a site's is that within a sphere whose radius is about 0.4 of its atom's shortest bond.", "A label such as Pu1 counts that element's sites, in the structure's order.", "The values with spin–orbit coupling rest on a further run, with no atom moved and the spins started along c. All the others leave it out. A small change in an actinide's spin doesn't show that the coupling matters little.", "A partly filled 5f shell has several states in r²SCAN, and a calculation can end in one that is up to 0.1 eV per atom above the lowest, with another gap and another ranking of the magnetic orders.", "The moments on plutonium are the spins alone, without the orbital moment, which opposes the spin and is usually as large or larger. The real moments on plutonium, and their order, may be quite different, or they may vanish. With five 5f electrons plutonium's real moment is about 1 μB at most, and with six it is zero, so a larger spin here doesn't mean a larger real moment.", "r²SCAN puts the filled 5f levels of plutonium too high and the empty ones too low, so the real gap may be much wider than r²SCAN's, as it was by 1.5 to 2 eV in our tests of three dioxides."], "caution": "Some of these results are doubtful; see the notes after them.", "values": {"magnetic_order": "ferrimagnetic", "kind_of_order_is_decided_in_this_method": true, "net_moment_μB_per_formula_unit": 0.0, "site_moments_μB": {"Pu1": 4.56, "Pu2": -4.54, "Pu3": 4.53, "Pu4": -4.54}, "with_spin_orbit": {"sizes_of_spin_moments_μB": {"Pu": 4.37}}, "without_it_on_the_same_k_points": {"sizes_of_spin_moments_μB": {"Pu": 4.54}}, "list_of_orders": [{"order": "the ground state's order (spins opposed in all of the Pu2–Pu3 pairs at 3.74 Å, all of the Pu1–Pu4 pairs at 3.74 Å, none of the Pu2–Pu4 pairs at 5.24 Å, none of the Pu1–Pu3 pairs at 5.25 Å and none of the Pu1–Pu1 pairs at 5.30 Å)", "energy_meV_per_magnetic_atom": -4.3}, {"order": "parallel spins", "energy_meV_per_magnetic_atom": 0}, {"order": "spins opposed in half of the Pu2–Pu3 pairs at 3.74 Å, half of the Pu1–Pu4 pairs at 3.74 Å, half of the Pu2–Pu4 pairs at 5.24 Å, half of the Pu1–Pu3 pairs at 5.25 Å and none of the Pu1–Pu1 pairs at 5.30 Å", "energy_meV_per_magnetic_atom": 1.4}]}, "structure": {"cell": {"a": 5.302, "b": 7.469, "c": 5.306, "beta": 90.03}, "sites": [["Al", "2c", 0, 0.2515, 0], ["Al", "2c", 0.4995, 0.2499, 0.5009], ["Pu", "1a", 0.0084, 0, 0.5004], ["Pu", "1a", 0.5086, 0, 0], ["Pu", "1b", 0.492, 0.5, 0], ["Pu", "1b", 0.9901, 0.5, 0.4995], ["O", "1a", 0.499, 0, 0.529], ["O", "1a", 0.9948, 0, 0.9733], ["O", "1b", 0.0043, 0.5, 0.0277], ["O", "2c", 0.2217, 0.2633, 0.7207], ["O", "2c", 0.2795, 0.2374, 0.2224], ["O", "2c", 0.7209, 0.2655, 0.7774], ["O", "2c", 0.7769, 0.2396, 0.279]], "relaxed_in": "r²SCAN", "starting_structure": "a calculated one from the Open Quantum Materials Database"}, "ground_state": {"method": "r²SCAN", "program": "dft", "energy_above_hull_meV_per_atom": 59}, "notes_on_the_results": {"notes": ["By their coarse meshes of k-points, the list's energies can be several meV off.", "Its opposed Pu moments are equal, as in an antiferromagnet, and it counts as ferrimagnetic only because no symmetry relates their sites. Spins are opposed in all of the Pu2–Pu3 pairs at 3.74 Å and in all of the Pu1–Pu4 pairs at 3.74 Å. The pairs that O bridges at over 140° are Pu–O–Pu at 5.24 to 5.34 Å (170 to 178°), all parallel.", "This is the lowest state found from 34 collinear starts. The list's distances and energies, per Pu, are from rougher runs with fewer k-points, on the structure relaxed from parallel spins. With the full k-points, and relaxed only where that promised a gain, this state lies 4.4 meV per Pu below parallel spins. Relaxing this order promised next to no gain, so its structure is the one to which the parallel start relaxed. The list leaves out further states, from +1.6 up."]}}